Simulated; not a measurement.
{"formula": "KNaCu2Se2", "space_group": "P-3m1", "property": "orbital make-up of the electronic states", "method": {"name": "r²SCAN, with Löwdin's projections of the states", "program": "our DFT code", "known_error": "In our tests on 61 crystals, our DFT code and VASP agreed within 0.05 eV on a centre and 1 point on a share nine times in ten, but another choice of orbitals often changes a share by 10 to 60% of itself, and typically moves a centre by 0.1 eV, or by 0.3 for an early metal's d and 0.7 for a metal's p."}, "notes": ["Our DFT code projects the states on free atoms' orbitals, made orthogonal by Löwdin's method, and our own script averages over energy, so counts and shares are approximate.", "A shell's centre is the mean energy of the middle 80% of its filled states, over all its element's atoms, and its marks are the means around their 10% and 90% points. Its count includes its share of the bonds, so a formally empty shell has one too.", "Energies are from the valence-band top, and states are counted down to −12 eV, or −17 for K 3p and Se 4p. A shell may have gaps between its marks, so its centre is a mean and needn't be a level. Weight in a distant band can pull a mark far out, and the centre too.", "The shares of the highest filled and the lowest empty state are means over any states that are degenerate with them. Those within 0.3 eV can differ, since a flatter band nearby can outweigh that state.", "These states are calculated without spin–orbit coupling, which would split Se 4p.", "The remaining notes are on the crystal's structure and ground state.", "r²SCAN puts Cu's and Ag's filled d levels too high, so such a compound's gap is typically 0.6 to 1.1 eV too narrow, and can close."], "caution": "Some of these results are doubtful; see the notes after them.", "structure": {"cell": {"a": 4.129, "c": 8.906}, "sites": [["K", "1a", 0, 0, 0], ["Na", "1b", 0, 0, 0.5], ["Cu", "2d", "1/3", "2/3", 0.2759], ["Se", "2d", "1/3", "2/3", 0.7287]], "relaxed_in": "r²SCAN", "starting_structure": "a calculated one from the Alexandria database"}, "values": {"filled_shells": {"K 3p": {"electrons_per_atom": 6.0, "centre_eV": -14.99, "lower_mark_eV": -15.1, "upper_mark_eV": -14.7}, "Cu 3d": {"electrons_per_atom": 9.8, "centre_eV": -2.48, "lower_mark_eV": -4.0, "upper_mark_eV": -1.5}, "Se 4p": {"electrons_per_atom": 5.1, "centre_eV": -3.73, "lower_mark_eV": -5.5, "upper_mark_eV": -1.3}}, "shares_within_0.3_eV_of_the_valence_band_top_percent": {"Se 4p": 49, "Cu 3d": 46, "the rest": 5}, "shares_within_0.3_eV_of_the_conduction_band_bottom_percent": {"Cu 3d": 9, "Se 4p": 8, "the rest": 84}, "shares_of_the_highest_filled_state_percent": {"Se 4p": 52, "Cu 3d": 45, "the rest": 3}, "shares_of_the_lowest_empty_state_percent": {"Cu 3d": 8, "the rest": 92}}, "ground_state": {"method": "r²SCAN", "program": "our DFT code", "energy_above_hull_meV_per_atom": 31, "magnetic_order": "none"}, "notes_on_the_results": {"notes": ["The highest energy at which K 3p holds most of the states is −14.85 eV, and the next band begins 0.55 eV above that.", "The rest of the states lies in shells that aren't named, such as most elements' outer s, or in no orbital, as between the atoms. At the conduction-band bottom it is so large that the named shells are a poor description. Most metals' empty p shells aren't projected on, so their neighbours' counts and shares take in part of that weight."]}, "run_times": {"this_property": ["Our DFT code, r²SCAN single point with density of states (6 atoms, 256 k-points, 1,792-point k-mesh for the density of states): 8 s on 16 vCPUs (Intel Xeon)."]}}